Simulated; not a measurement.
{"formula": "Ca3Zn3Te2O12", "space_group": "Ia-3d", "property": "point defect", "of": {"defect": "Te on Zn's site"}, "method": {"name": "r²SCAN supercell at one k-point, searched from several starting structures in PBEsol, corrected for its size, and set against HSE06's band edges", "program": "VASP 6.6.1, with our DFT code for the band edges and the permittivity, and pydefect 0.10.1 for the correction"}, "notes": ["The remaining notes are on the crystal's structure and ground state.", "The gap in r²SCAN is typically 20 to 30% too narrow, by our tests."], "caution": "Some of these results are doubtful; see the notes after them.", "structure": {"cell": {"a": 12.575}, "sites": [["Ca", "24c", 0.125, 0, 0.25], ["Zn", "24d", 0.375, 0, 0.25], ["Te", "16a", 0, 0, 0], ["O", "96h", 0.0268, 0.0499, 0.6429]], "relaxed_in": "r²SCAN", "starting_structure": "a measured one from the Crystallography Open Database"}, "values": {"host_band_gap_eV": 4.23, "stable_charges": [4, 2, 1, 0], "further_charges_may_be_stable": true, "transition_levels": [{"charges": "+4/+2", "above_valence_band_eV": 0.88, "below_conduction_band_eV": 3.35}, {"charges": "+2/+1", "above_valence_band_eV": 2.96, "below_conduction_band_eV": 1.27}, {"charges": "+1/0", "above_valence_band_eV": 3.45, "below_conduction_band_eV": 0.78}], "formation_energy_with_fermi_level_at_valence_band_top_eV": {"+4": -4.22, "+3": -3.27, "+2": -2.46, "+1": 0.51, "0": 3.96}, "formation_energy_with_fermi_level_in_mid_gap_eV": 1.77, "growth_for_these_energies": {"favours_the_defect": "most", "chemical_potentials_from_elements_at_0_K_eV": {"Te": 0.0, "Zn": -1.65}, "in_equilibrium_with": ["elemental Te", "solid CaTe₂O₅ from the Materials Project", "solid Ca₄Te₅O₁₄ from the Materials Project"]}, "opposite_growth": {"chemical_potentials_from_elements_at_0_K_eV": {"Te": -2.78, "Zn": -2.17}, "in_equilibrium_with": ["O₂ gas at 1000 K and 1 bar", "solid Ca₃TeO₆ (structure by analogy)", "solid ZnO from the Materials Project"], "adds_to_formation_energy_eV": 2.25}, "unpaired_electrons": {"+4": 0, "+2": 0, "+1": 1, "0": 0}, "capture_of_a_carrier": {"charge_before": 1, "captures": "hole", "zero_phonon_line_eV": 2.96, "relaxation_energy_eV": 1.25, "mean_phonon_energy_meV": 57, "huang_rhys_factor": 21.8, "classical_barrier_to_nonradiative_capture_eV": 0.59, "emission_peak_if_radiative_eV": 1.71, "emission_width_at_300_K_eV": 0.7}}, "ground_state": {"method": "r²SCAN", "program": "our DFT code", "energy_above_hull_meV_per_atom": 0, "magnetic_order": "none"}, "notes_on_the_results": {"notes": ["Charges from +4 to 0 were calculated, in a supercell of 80 atoms whose images lie 10.9 Å apart. There, at one mean-value k-point, away from Γ, VASP relaxed 16 defect structures with PBEsol, and then, with r²SCAN, the best at each charge that the defect held. A relaxation stops, often at its first step in the second functional, once it is predicted to gain under 4 meV more in the first or 8 meV in the second, and that gain is counted. One that runs out of steps may have up to 50 meV left. The size correction (after Kumagai and Oba) uses a static permittivity of 10.1.", "Aligned by the mean electrostatic potential, HSE06's valence-band top lies 0.88 eV below r²SCAN's, and its conduction-band bottom 0.35 eV above r²SCAN's, whose gap is 3.00 eV with the supercell's settings. These values leave out spin–orbit coupling, which hardly changes the ground state's gap. Unless it is said below, a deep level stays put while those edges move, so its depth changes by that edge's shift.", "The level (+4/+2) takes more than one electron at once, but there the charge +3 lies 0.07 eV higher, so near that a negative U isn't shown.", "At a charge of +4, it has 5 O at 1.82 to 2.05 Å, where Zn had 4 O at 1.93 Å, and lies 0.4 Å off the site, and one O atom has moved 1.0 Å towards the defect's site. At a charge of +2, it has 4 O at 1.92 to 2.03 Å, where Zn had 4 O at 1.93 Å, and lies 0.4 Å off the site. At a charge of +1, with one unpaired electron and 83% of the atoms' spin on one Te and four O, it has 4 O at 1.84 to 2.04 Å, where Zn had 4 O at 1.93 Å, and lies 0.6 Å off the site. At a charge of 0, it has 3 O at 2.03 to 2.14 Å, where Zn had 4 O at 1.93 Å (of which 1 O is now 2.70 Å away), and lies 0.7 Å off the site.", "At a charge of +1 the defect can capture a hole from the valence-band top, which frees 2.96 eV. The atoms then move, by 3.6 amu^½ Å in mass-weighted distance, and give 1.25 eV to phonons, so the emission peaks at 1.71 eV. Of that relaxation, 0.29 eV is the correction for the cell's size, mostly for the ions' polarisation beyond it. The motion and its forces are only those within the cell. By the forces that set off that motion, the phonons' mean energy is 57 meV, and so the Huang–Rhys factor is 22. That makes the band 0.63 eV wide at half its height in the cold, and 0.70 eV at 300 K. The two states' parabolas cross 0.59 eV up, which is the classical barrier to capture without light. Any error in HSE06's gap passes into these energies. Stiff modes rule the phonons' mean energy, so the Huang–Rhys factor is a lower bound. The hole is taken from its band's edge, though by this method it first traps itself in this crystal, by 0.45 eV, which would lower the zero-phonon line by as much. In our tests in GaN, this method's emission peaks were 0.15 to 0.9 eV too low.", "No run was made at a negative charge, since the search stops where PBEsol shows no level of the defect's own for more electrons, so such a state isn't ruled out.", "O₂ is taken as no richer than at 1000 K and 1 bar, and all else is at 0 K. With the Fermi level less than 1.23 eV above the valence-band top its energy is below zero, so it would form until it had pushed the Fermi level back.", "The size correction reaches 3.9 eV, so the energy at a charge of +4 and +3 is less sure. Only the nearest neighbours are listed, so longer bonds may be left out. HSE06 often makes so wide a gap too narrow, by a few tenths of an eV or, in the widest, by over 2 eV, so levels may lie further from one edge or both than is given, and one just inside the true gap may be missed. The edges' error also passes into the formation energies of charged states, and of those with a shallow or localised carrier."], "on_the_method": {"known_error": "This sort of defect wasn't checked systematically, but donors' levels deeper than 0.1 eV were 0.4 eV from measured ones on average, and anion vacancies' 0.6 eV; formation energies were 0.5 eV off for Schottky and Frenkel pairs, nearly all in halides, and a like calculation of neutral oxygen vacancies was 0.8 eV off."}}, "run_times": {"this_property": ["Our DFT code, r²SCAN single point (80 atoms, 3×3×3 k-mesh): 11 s on 16 vCPUs (AMD EPYC).", "Our DFT code, HSE06 single point (80 atoms, 2×2×2 k-mesh): 2.8 min on 32 vCPUs (AMD EPYC).", "Our DFT code, r²SCAN single point with band energies (80 atoms, 3×3×3 k-mesh, bands at 4 k-points): 17 s on 16 vCPUs (AMD EPYC).", "Our DFT code, r²SCAN DFPT Γ-point phonons, permittivity and Born charges with their ground state (80 atoms, 3×3×3 k-mesh, further k-points of its own for the field's response): 24 min on 16 vCPUs (Intel Xeon).", "pydefect, finite-size charge corrections, 19 runs: 2 to 4 s each on 4 vCPUs, summing to 42 s.", "Its runs, timed or not, include those on the perfect crystal, and any on an element, but not those behind its hull of competing phases."]}}